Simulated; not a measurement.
{"formula": "Zr2Ti4C3As3", "space_group": "C2/c", "property": "plasma frequency and Fermi velocity", "method": {"name": "r²SCAN", "program": "The DFT code and BoltzTraP2 26.3.1", "known_error": "In our tests on 28 metals, its plasma frequencies missed the measured ones by 13% in the median and were mostly too high, most of all in the magnets Fe and FeSn, at 1.7 and 2.6 times the measured."}, "notes": ["BoltzTraP2 interpolated the bands from 3944 irreducible k-points. The sums over the Fermi surface are at 300 K, without spin–orbit coupling. The plasma frequency is Drude's, unscreened. All electrons are taken to have one mean free path λ, which isn't calculated. Correlations that make electrons heavier are left out."], "values": {"plasma_frequency_eV": 3.45, "rms_fermi_velocity_1e5_m_per_s": 3.01, "resistivity_times_mean_free_path_1e-16_ohm_m2": 13.7, "lowest_plasma_frequency_eV": 3.13, "highest_plasma_frequency_eV": 3.61, "resistivity_times_mean_free_path_along_best_axis_1e-16_ohm_m2": 13.1, "resistivity_times_mean_free_path_along_worst_axis_1e-16_ohm_m2": 14.5}, "structure": {"cell": {"a": 9.898, "b": 5.702, "c": 12.637, "beta": 105.09}, "sites": [["Zr", "8f", 0.0486, 0.0829, 0.897], ["Ti", "8f", 0.1146, 0.4172, 0.0929], ["Ti", "8f", 0.2188, 0.417, 0.4071], ["C", "4c", 0.25, 0.25, 0], ["C", "8f", 0.0866, 0.2595, 0.5], ["As", "4e", 0, 0.5597, 0.25], ["As", "8f", 0.1787, 0.0953, 0.2506]], "relaxed_in": "r²SCAN", "starting_structure": "a calculated one from the Open Quantum Materials Database"}, "ground_state": {"method": "r²SCAN", "program": "dft", "energy_above_hull_meV_per_atom": 97, "magnetic_order": "none"}, "notes_on_the_results": {"notes": ["The plasma frequency is 3.61 eV at 2° from a, 3.58 along b and 3.13 at 2° from the normal to the ab plane, with a root mean square of 3.45. On their own k-mesh, these sums have 0.72 states per eV and atom at the Fermi level.", "The resistivity times λ is 13.1 × 10⁻¹⁶ Ω m² at 5° from a, 13.7 along b and 14.5 at 5° from the normal to the ab plane, with a harmonic mean of 13.7."]}, "run_times": {"this_property": ["r²SCAN single point with band energies, 14 runs (24 atoms, 144 k-points): from 31 s (bands at 69 k-points) to 2.8 min (bands at 789 k-points) on 16 vCPUs, summing to 21 min.", "BoltzTraP2, band interpolation and Boltzmann transport, 4 runs (24 atoms, 11 bands): from 4 s (199 irreducible k-points) to 11 s (1,363 irreducible k-points) on 4 vCPUs (Intel Xeon), summing to 27 s.", "BoltzTraP2, band interpolation and Boltzmann transport (24 atoms, 11 bands, 3,944 irreducible k-points): 33 s on 32 vCPUs (AMD EPYC).", "Together these used 6.0 vCPU-hours."]}}